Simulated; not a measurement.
{"formula": "IrCl4F6", "space_group": "P2_1/c", "property": "electric field gradients and quadrupole couplings", "method": {"name": "r²SCAN+rVV10", "program": "dft", "known_error": "These runs use the DFT code's usual PAW data, as the ground state did."}, "notes": ["The gradients are for atoms at rest. Vzz is the tensor's principal value of largest size. A coupling is the size of eQVzz/h, for the isotope's tabulated quadrupole moment Q (Stone, IAEA, INDC(NDS)-0833, 2021). A site's number counts its element's sites in the structure's order.", "Spin–orbit coupling is left out, which can move the gradients at and beside Ir. In our tests it moved some heavy elements' by next to nothing, and Bi's in Bi₂Se₃ by over half.", "The gradients are those of the magnetic state, whose order, uneven filling of the orbitals or slight distortion can give a site a gradient or an asymmetry that the structure's symmetry forbids. Where it makes a site's atoms differ, the largest is given. An NQR line leaves out the hyperfine field of that order, which would split it.", "The gradient at Ir depends on how its open d shell is filled, which spin–orbit coupling, left out here, can change. In our tests on four salts of Fe with nearly degenerate d orbitals, the splittings were mostly 1.6 to 3 times too large.", "The remaining notes are on the crystal's structure and ground state.", "The crystal's molecules are separate and have unpaired electrons, so the run could miss a gap that needs those to stay on their own molecules, or the molecules to distort or pair up.", "Without a U, r²SCAN+rVV10 can turn an insulating oxide or halide with moments into a metal.", "The magnetic orders were compared without spin–orbit coupling, which is strong on Ir, and can change which is lowest.", "r²SCAN+rVV10 can give a metal moments that are too large, or that the real one lacks, and can choose the wrong order."], "caution": "The crystal's structure or ground state is in some doubt; see the notes after the results.", "values": {"sites": {"Ir": {"Vzz_1e21_V_per_m2": -6.56, "asymmetry": 0.42, "Vzz_axis": "at 20° to its shortest bond (to F)", "isotope": "191Ir", "quadrupole_coupling_size_MHz": 129, "highest_NQR_line_MHz": 66.6}, "Cl1": {"Vzz_1e21_V_per_m2": 53.1, "asymmetry": 0.01, "isotope": "35Cl", "quadrupole_coupling_size_MHz": 105, "highest_NQR_line_MHz": 52.5}, "Cl2": {"Vzz_1e21_V_per_m2": 54.3, "asymmetry": 0.02, "isotope": "35Cl", "quadrupole_coupling_size_MHz": 107, "highest_NQR_line_MHz": 53.6}, "F1": {"Vzz_1e21_V_per_m2": 16.5, "asymmetry": 0.02}, "F2": {"Vzz_1e21_V_per_m2": 16.3, "asymmetry": 0.01}, "F3": {"Vzz_1e21_V_per_m2": 16.0, "asymmetry": 0.04}}}, "structure": {"cell": {"a": 4.992, "b": 11.003, "c": 7.298, "beta": 95.97}, "sites": [["Ir", "2a", 0, 0, 0], ["Cl", "4e", 0.2052, 0.1447, 0.5361], ["Cl", "4e", 0.4774, 0.6518, 0.1048], ["F", "4e", 0.1113, 0.628, 0.3594], ["F", "4e", 0.1704, 0.573, 0.7108], ["F", "4e", 0.3101, 0.0864, 0.9664]], "relaxed_in": "r²SCAN+rVV10", "starting_structure": "a calculated one from the Materials Project"}, "ground_state": {"method": "r²SCAN+rVV10", "program": "dft", "energy_above_hull_meV_per_atom": 3, "magnetic_order": "ferromagnetic", "kind_of_order_is_decided_in_this_method": false}, "notes_on_the_results": {"notes": ["By Löwdin's projections in the DFT code, Ir's d orbitals hold 6.24 electrons, and dxy + dx²−y² − (dxz + dyz)/2 − dz² is −0.04, with z along the axis of Vzz. These counts move charge from anions to cations, so they compare only between sites with like neighbours, and to about 0.03 electron. A positive imbalance makes Vzz more positive, but uneven p orbitals, which aren't counted, often outweigh it.", "The gradient at Ir is less sure than the known error says.", "At Cl1, Cl2, F1, F2 and F3, a coarser mesh of k-points may change the gradient by up to a quarter, or by 0.04 × 10²¹ V/m² where it is small.", "The remaining notes are on the crystal's structure and ground state.", "The magnetic order is undecided, since the lowest states are too close to rank with confidence.", "Spin–orbit coupling takes the ground state's density of states at the Fermi level from 0.30 to 0.53 per eV per atom. So large a change may come from a sharp peak, and is then unreliable."]}, "run_times": {"this_property": ["r²SCAN+rVV10 single point with electric field gradients (22 atoms, 480 k-points, spin-polarised): 76 s on 16 vCPUs (Intel Xeon).", "r²SCAN+rVV10 single point with electric field gradients on a coarser k-mesh as a check (22 atoms, 240 k-points, spin-polarised): 84 s on 16 vCPUs (Intel Xeon).", "r²SCAN+rVV10 single point (22 atoms, 288 k-points, spin-polarised): 1.9 min on 16 vCPUs (AMD EPYC).", "Together these used 72 vCPU-minutes."]}}